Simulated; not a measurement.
{"formula": "Ag4Sb3S8", "space_group": "R-3m", "property": "optical response and colour of a metal", "method": {"name": "r²SCAN", "program": "dft", "known_error": "In our tests on 21 metals, its reflectance near 633 nm missed the measured one by 4 percentage points in the median, but by 19 to 28 in copper, TiN and AuAl₂, and in an earlier test by 38 in VN."}, "notes": ["The spectrum is that of independent particles, without local fields or spin–orbit coupling. The free electrons' damping isn't calculated, but taken as 0.1 eV. The transitions between bands are smeared by 0.1 eV, and their lifetimes, which would smooth peaks and dips, are left out.", "A reflectance is a flat surface's at normal incidence, and the colour is that of its mirror reflection in daylight. They and ε are means over polarisations. The film is free-standing and has that mean ε, and the sunlight is AM1.5G. The sphere is far smaller than the wavelength, and a value for a range is a mean over photon energy.", "r²SCAN puts the filled d bands of Ag too high, so any transitions from them begin too low, in a true metal by some tenths of an eV.", "The lowest plasmon is taken as the first energy at which ε₁ rises through zero with an ε₂ under 2, or under 5 if that zero is sharp. The strongest peak of energy loss can lie far higher."], "values": {"unscreened_plasma_energy_of_free_electrons_eV": 2.5, "least_unscreened_plasma_energy_over_polarisations_eV": 2.3, "polarisation_of_plasmon_and_onset": "across c", "lowest_plasmon_eV": 1.05, "interband_onset_eV": null, "width_of_clear_window_above_plasmon_eV": 0.0, "reflectance_percent": {"450 nm": 35, "550 nm": 30, "633 nm": 29, "650 nm": 28}, "permittivity_at_633_nm": {"ε1": 9.6, "ε2": 3.9}, "interband_ε2": {"0.5 eV": 12, "0.75 eV": 2.6, "1 eV": 1.5, "1.25 eV": 1.2, "1.5 eV": 2.6, "2 eV": 4.1, "3 eV": 8.4, "5 eV": 10}, "colour_CIELAB": {"L*": 62, "a*": 1, "b*": -6, "C*": 6}, "sunlight_absorbed_by_an_opaque_piece_percent": 67, "daylight_through_a_10_nm_film_percent": 54, "width_of_hyperbolic_range_eV": 0.0, "absorption_of_a_small_sphere_in_water_um2_per_um3": {"400 to 700 nm": 7.1, "700 to 1350 nm": 6.8}, "mean_interband_ε2_from_800_to_2500_nm": 2.6}, "structure": {"cell": {"a": 7.645, "c": 20.037}, "sites": [["Ag", "3a", 0, 0, 0], ["Ag", "3b", 0, 0, 0.5], ["Ag", "6c", 0, 0, 0.363], ["Sb", "9d", 0.5, 0, 0.5], ["S", "6c", 0, 0, 0.2428], ["S", "18h", 0.1587, 0.8413, 0.0874]], "relaxed_in": "r²SCAN", "starting_structure": "a calculated one from the Alexandria database"}, "ground_state": {"method": "r²SCAN", "program": "dft", "energy_above_hull_meV_per_atom": 106, "magnetic_order": "none"}, "notes_on_the_results": {"notes": ["The free electrons' plasma energy is 2.50 eV (2.6 across c and 2.3 along c). The plasmon is given for light polarised across c, where the crystal conducts best. With the transitions between bands, the lowest plasmon lies at 1.05 eV, where that polarisation's ε₁ rises through zero and ε₂, with the free electrons' part, is 2.0. By axis, the lowest plasmons are: 1.05 eV across c and 0.96 eV along c.", "Up to 8 eV, the mean ε₂ of the transitions between bands has a local peak of 14 at 4.4 eV. For light polarised across c, the ε₂ of the transitions between bands is already over 1 at 0.3 eV, the lowest energy that is looked at, so no onset is given. It is over 1 at the plasmon, so no clear window, in which it would stay under 1, opens there.", "Between 0.5 and 5 eV, a small sphere of it in water absorbs with its most prominent peak at 0.92 eV, where its cross-section for each volume is 32 μm² per μm³ and ε is −3.4 + 2.6i for the polarisation that absorbs most. By 5 eV that cross-section has risen further, to 48. The sphere's plasmon needs ε₁ near −3.5 and a small ε₂.", "From 0.97 eV to 1.04 eV, ε₁ is negative for one polarisation and positive for another. But to count as hyperbolic it has to be larger in size than ε₂ in both, and no such range is 0.05 eV wide. Within that stretch it comes nearest at 1.01 eV, where ε is −0.90 + 2.1i across c and 1.1 + 2.0i along c."]}, "run_times": {"this_property": ["r²SCAN single point with independent-particle optics (15 atoms, 6×6×6 k-mesh, 181 bands, k·p interpolation between the k-points): 3.1 min on 4 vCPUs (Intel Xeon)."]}}